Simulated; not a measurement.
{"formula": "EuTl2", "space_group": "P6_3/mmc", "property": "plasma frequency and Fermi velocity", "method": {"name": "r²SCAN", "program": "The DFT code and BoltzTraP2 26.3.1", "known_error": "In our tests on 28 metals, its plasma frequencies missed the measured ones by 13% in the median and were mostly too high, most of all in the magnets Fe and FeSn, at 1.7 and 2.6 times the measured."}, "notes": ["BoltzTraP2 interpolated the bands from 12870 irreducible k-points. The sums over the Fermi surface are at 300 K, without spin–orbit coupling. The plasma frequency is Drude's, unscreened. All electrons are taken to have one mean free path λ, which isn't calculated. Correlations that make electrons heavier are left out.", "These are the figures of the magnetic order that is given, and can change much with that order.", "The remaining notes are on the crystal's structure and ground state.", "r²SCAN puts Eu's filled 4f levels too high, which narrows the gap of a compound of divalent Eu or closes it, and its volume can be 5% too small.", "r²SCAN can choose the wrong magnetic order in a metal."], "caution": "The crystal's structure or ground state is in some doubt; see the notes after the results.", "structure": {"cell": {"a": 5.083, "c": 8.076}, "sites": [["Eu", "2b", 0, 0, 0.25], ["Tl", "4f", "1/3", "2/3", 0.0487]], "relaxed_in": "r²SCAN", "starting_structure": "a measured one from the Crystallography Open Database"}, "values": {"plasma_frequency_eV": 1.98, "rms_fermi_velocity_1e5_m_per_s": 4.64, "resistivity_times_mean_free_path_1e-16_ohm_m2": 63.5, "lowest_plasma_frequency_eV": 1.6, "highest_plasma_frequency_eV": 2.14, "resistivity_times_mean_free_path_along_best_axis_1e-16_ohm_m2": 56.9, "resistivity_times_mean_free_path_along_worst_axis_1e-16_ohm_m2": 82.7}, "ground_state": {"method": "r²SCAN", "program": "dft", "energy_above_hull_meV_per_atom": 0, "magnetic_order": "antiferromagnetic"}, "notes_on_the_results": {"notes": ["The plasma frequency is 2.14 eV in the ab plane and 1.60 along c, with a root mean square of 1.98. On their own k-mesh, these sums have 0.21 states per eV and atom at the Fermi level.", "The resistivity times λ is 56.9 × 10⁻¹⁶ Ω m² in the ab plane and 82.7 along c, with a harmonic mean of 63.5.", "The remaining notes are on the crystal's structure and ground state.", "Learned potentials relaxed some other structures of this formula and put them higher, and DFT didn't calculate them, so one may still be lower.", "Spin–orbit coupling takes the ground state's density of states at the Fermi level from 0.20 to 0.26 per eV per atom."]}, "run_times": {"this_property": ["r²SCAN single point with band energies, 38 runs (12 atoms, 300 k-points, spin-polarised): from 24 s (bands at 52 k-points) to 2.0 min (bands at 715 k-points) on 16 vCPUs (AMD EPYC), summing to 52 min.", "BoltzTraP2, band interpolation and Boltzmann transport, 5 runs (12 atoms, 36 bands): from 8 s (52 irreducible k-points) to 30 s (1,768 irreducible k-points) on 4 vCPUs (AMD EPYC), summing to 73 s.", "BoltzTraP2, band interpolation and Boltzmann transport, 2 runs (12 atoms, 36 bands): 93 s (4,752 irreducible k-points) and 12 min (12,870 irreducible k-points) on 32 vCPUs (Intel Xeon).", "Together these used 21 vCPU-hours."]}}